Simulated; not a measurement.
{"step": "HCl* → Cl* + H*", "face": "Co(0001)", "about": "Part of a network of reactions for the thermal atomic layer deposition of Co on itself. The slab was cut from the crystal at rev-vdW-DF2's lattice (a = 2.478, c = 4.003 Å), and is 6.0 Å thick, with its lowest 50% of atoms held. It's a magnet in rev-vdW-DF2, with up to 1.7 μB on an atom, and the learned potentials that proposed its structures take no spin. In rev-vdW-DF2's tests of this slab with Cl, CO and an adatom, a finer k-mesh than the energies' moved an energy of adsorption by up to 0.02 eV (1.2%), a wider cell (where the site was the same) by 0.01 eV (0.7%), and more held layers by 0.02 eV (0.9%), where the percentages are of those energies' mean size. r²SCAN+rVV10 makes the clean slab a stronger magnet than rev-vdW-DF2 does (1.80 μB an atom against 1.67), and can stand apart on it: counted from CH₄ and H₂, it puts a C atom 0.67 eV higher, against at most 0.13 on the pure metals without spin.", "method": "Plane-wave PAW DFT in our DFT code. rev-vdW-DF2 made the structures and vibrations, from starts that learned potentials proposed, and r²SCAN+rVV10, optB88-vdW and RPBE are single points on those structures. optB88-vdW is close kin to rev-vdW-DF2, so their agreement shows little, and RPBE has no dispersion, so it binds large fragments too weakly. A star marks what is adsorbed. Each fragment is alone in its cell on a clean face, where a film that grows is crowded and rough. Energies are electronic, with no zero-point energy unless they say so. The slab is Co64, with its lowest 32 atoms held, in a cell of 0.85 nm² by 22.5 Å, with a dipole correction. Its k-mesh is 2×2 shifted for structures and 3×3 shifted for energies, which are extrapolated from a Gaussian smearing of 0.2 eV. Each energy had a search for lower electronic states. rev-vdW-DF2's also tested for a magnet, and the other methods have spin only where it found one. Wavenumbers are with the slab held still, so by the reduced mass the stretch of a bond to one of its atoms is too low, by up to about half where that atom is much the lighter. Reactants and products are each at their lowest found, and apart, from runs that aren't among those timed here. Free molecules and solids were relaxed in rev-vdW-DF2 too, in cells and meshes of their own, and each method has one cutoff for them and the slab. Atoms count as bonded within 1.22 times the sum of their covalent radii plus 0.1 Å, and hollows of different stacking aren't told apart.", "search": "The learned potential PET-MAD began 36 scans and 80 guesses with the bonds half made, and refined the lowest, which it also tried at 24 other places. Another learned potential climbed from 32 copies of the lowest tops. DFT tried 1 of the lowest paths, and a lower one may exist. Moves between sites and conformers are taken to be faster than the step. One calculator jumped between all these structures, which is the likely cause of any warning on its trajectory's energy.", "known_errors": ["Against 15 barriers of small molecules on Ru, Rh, Ir and NiAl, derived from measurements (three are those of functionals that match molecular beams, one of them RPBE), the mean absolute error was 0.41 eV (46% of the mean size) in rev-vdW-DF2, 0.50 (55%) in r²SCAN+rVV10, 0.35 (39%) in optB88-vdW and 0.16 (18%) in RPBE. On average rev-vdW-DF2 put the 7 from the gas 0.56 eV (77%) too low, the 5 splittings on the surface 0.29 eV (31%) too low and the 3 recombinations 0.28 eV (22%) too high. In rev-vdW-DF2, 29 differences between them of over 0.2 eV (0.87 on average) were 58% off, and 86% had the right sign. So rev-vdW-DF2 missed our pass mark (0.2 eV and 25%, with differences under 50% off and 85% right in sign). RPBE met it. Trends between faces are barely tested. No measured case had a halogen, a precursor or a large ligand, or was on Mo or a silicide.", "A random 162 steps were searched again on PET-MAD alone, about three times as hard and from another seed. In rev-vdW-DF2 its top was over 0.1 eV lower (about 14% of a typical barrier) in 24, and that much higher in 11. Only 10 of the lower ones were converged saddles that lead to the products, and those were at most 0.5 eV lower.", "As a test of the program alone, VASP made r²SCAN+rVV10 single points on the same structures for 1099 steps of smaller fragments without spin. Its barriers differed from our DFT code's by a mean 0.004 eV (0.6% of their mean size), and by at most 0.03."], "outcome": "On the lowest proposed path DFT couldn't converge this step's saddle, so the barrier is only an estimate, which may be too high or too low. The top is no stationary point: DFT relaxed it with its reacting coordinates held where PET-MAD's path was highest, and with springs on any other bond within the adsorbate that was about to part. Its distances from the slab were held too, as a first relaxation slid away from that point or was otherwise unsound. ", "reaction_energy_eV": {"rev-vdW-DF2": -1.83, "r²SCAN+rVV10": -2.1, "optB88-vdW": -1.77, "RPBE": -1.57, "range": "0.53 eV, 29% of their mean size (0.33 eV without RPBE)", "signs": "agree"}, "in_rev-vdW-DF2": {"apart": {"HCl*": "Cl to 1 Co", "Cl*": "Cl to 3 Co", "H*": "H to 3 Co"}, "at_the_top": {"bonds_to_the_slab_Å": {"Cl1–Co(s)": [2.29]}, "own_bonds_Å": {"Cl1–H2": 1.32}, "bader_charge_e": 0.01, "bader_charges_e": {"Cl1": -0.28, "H2": 0.28}, "work_function_eV": {"clean": 5.21, "with_it": 4.68}, "d_band_centre_of_the_bonded_atoms_when_clean_eV": -1.39, "moment_of_the_cell_μB": {"clean": 106.89, "with_it": 106.61}, "largest_move_of_a_slab_atom_Å": 0.11, "wavenumbers_cm-1": "29 31 176 181 371 2500", "structure_Å": "Cl1 0.00 0.00 2.38; H2 0.03 -1.31 2.52; Co(s) 0.09 0.18 0.11"}}, "notes": ["In RPBE the reactant lies above the free molecule at this structure, so that method's rates here mean little.", "No barrier was sought between the gas and its adsorbed state."], "run_times": ["a search for a fragment's poses with the learned potential PET-MAD (66 atoms): 146 s on 16 vCPUs (AMD EPYC).", "a search for a step's saddles with the learned potential PET-MAD (66 atoms): 1,265 s on 16 vCPUs (Intel Xeon).", "rev-vdW-DF2 search for a saddle and its ends in our DFT code, with the learned potential PET-MAD choosing the steps, 2 runs (66 atoms): 631 to 4,374 s each on 16 vCPUs (Intel Xeon).", "rev-vdW-DF2 relaxation of a slab in our DFT code (64 atoms): 82 s on 16 vCPUs (Intel Xeon).", "rev-vdW-DF2 single point on a slab in our DFT code, with a search for lower electronic states, 3 runs (64 to 66 atoms): 138 to 438 s each on 16 vCPUs (Intel Xeon).", "r²SCAN+rVV10 single point on a slab in our DFT code, with a search for lower electronic states, 2 runs (64 to 66 atoms): 241 to 822 s each on 16 vCPUs (AMD EPYC, Intel Xeon).", "optB88-vdW single point on a slab in our DFT code, with a search for lower electronic states, 2 runs (64 to 66 atoms): 169 to 277 s each on 16 vCPUs (AMD EPYC, Intel Xeon).", "RPBE single point on a slab in our DFT code, with a search for lower electronic states, 2 runs (64 to 66 atoms): 124 to 171 s each on 16 vCPUs (AMD EPYC).", "searches for saddles and their ends with a learned potential, and not DFT (66 atoms): 17 s on one shared H100.", "rev-vdW-DF2 relaxation of a held top in our DFT code, with the learned potential PET-MAD choosing the steps (66 atoms): 76 s on 16 vCPUs (AMD EPYC).", "rev-vdW-DF2 force constants of an adsorbate by finite differences in our DFT code (66 atoms): 623 s on 16 vCPUs (Intel Xeon)."]}